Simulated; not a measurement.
{"formula": "V8W3Al", "space_group": "R3m", "property": "plasma frequency and Fermi velocity", "method": {"name": "r²SCAN", "program": "The DFT code and BoltzTraP2 26.3.1", "known_error": "In our tests on 28 metals, its plasma frequencies missed the measured ones by 13% in the median and were mostly too high, most of all in the magnets Fe and FeSn, at 1.7 and 2.6 times the measured."}, "notes": ["BoltzTraP2 interpolated the bands from 2480 irreducible k-points. The sums over the Fermi surface are at 300 K, without spin–orbit coupling. The plasma frequency is Drude's, unscreened. All electrons are taken to have one mean free path λ, which isn't calculated. Correlations that make electrons heavier are left out."], "structure": {"cell": {"a": 4.897, "c": 24.251}, "sites": [["V", "3a", 0, 0, 0], ["V", "3a", 0, 0, 0.4979], ["V", "9b", 0.1664, 0.8336, 0.0821], ["V", "9b", 0.1667, 0.8333, 0.5813], ["W", "3a", 0, 0, 0.1857], ["W", "3a", 0, 0, 0.687], ["W", "3a", 0, 0, 0.8114], ["Al", "3a", 0, 0, 0.3113]], "relaxed_in": "r²SCAN", "starting_structure": "a calculated one from the Alexandria database"}, "values": {"plasma_frequency_eV": 2.97, "rms_fermi_velocity_1e5_m_per_s": 2.12, "resistivity_times_mean_free_path_1e-16_ohm_m2": 14.5, "lowest_plasma_frequency_eV": 2.75, "highest_plasma_frequency_eV": 3.08, "resistivity_times_mean_free_path_along_best_axis_1e-16_ohm_m2": 13.9, "resistivity_times_mean_free_path_along_worst_axis_1e-16_ohm_m2": 15.8}, "ground_state": {"method": "r²SCAN", "program": "dft", "energy_above_hull_meV_per_atom": 99, "magnetic_order": "none"}, "notes_on_the_results": {"notes": ["The plasma frequency is 3.08 eV in the ab plane and 2.75 along c, with a root mean square of 2.97. On their own k-mesh, these sums have 1.05 states per eV and atom at the Fermi level.", "The resistivity times λ is 13.9 × 10⁻¹⁶ Ω m² in the ab plane and 15.8 along c, with a harmonic mean of 14.5."]}, "run_times": {"this_property": ["r²SCAN single point with band energies (12 atoms, 256 k-points, bands at 58 k-points): 24 s on 4 vCPUs (AMD EPYC).", "r²SCAN single point with band energies, 9 runs (12 atoms, 256 k-points): from 15 s (bands at 132 k-points) to 55 s (bands at 1,240 k-points) on 16 vCPUs (AMD EPYC), summing to 4.9 min.", "BoltzTraP2, band interpolation and Boltzmann transport, 5 runs (12 atoms, 9 bands): from 5 s (58 irreducible k-points) to 40 s (2,480 irreducible k-points) on 4 vCPUs (AMD EPYC), summing to 66 s.", "Together these used 84 vCPU-minutes."]}}